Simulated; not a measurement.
{"formula": "BaBi6O4(PO4)4", "space_group": "P-1", "property": "Raman spectrum", "method": {"name": "harmonic modes at Γ, from force constants, Born charges and Raman tensors by perturbation theory in r²SCAN, with Placzek's formula for a powder's areas at 532 nm and 300 K, off resonance", "program": "The DFT code, with our own scripts for the modes, their symmetries and their areas", "known_error": "In our tests on 40 insulators, half of 110 measured Raman lines were met within 1.4%, and nine in ten within 7%; the line of largest area was the one that is measured strongest in 8 of 10 crystals (whose spectra we took from memory), and no efficiency was set against a measured one."}, "notes": ["Strongest means of largest area. Widths aren't calculated, and a narrow line may stand taller.", "Only a few kinds of bond are examined in naming a mode's motion, so it may also stretch others.", "The vibrations are calculated without spin–orbit coupling, which can shift them with such heavy atoms.", "The remaining notes are on the crystal's structure and ground state.", "With spin–orbit coupling a gap in r²SCAN is usually too narrow, so it needn't be nearer the real one than the gap without."], "caution": "Some of these results are doubtful; see the notes after them.", "structure": {"cell": {"a": 7.075, "b": 7.676, "c": 9.205, "alpha": 107.59, "beta": 92.55, "gamma": 111.82}, "sites": [["Ba", "1a", 0, 0, 0], ["Bi", "2i", 0.2011, 0.6923, 0.6705], ["Bi", "2i", 0.3268, 0.1181, 0.5082], ["Bi", "2i", 0.4378, 0.7902, 0.0833], ["P", "2i", 0.0441, 0.2714, 0.7541], ["P", "2i", 0.3533, 0.408, 0.2632], ["O", "2i", 0.041, 0.7796, 0.4182], ["O", "2i", 0.1332, 0.8209, 0.1644], ["O", "2i", 0.1386, 0.2836, 0.2879], ["O", "2i", 0.1507, 0.5006, 0.8328], ["O", "2i", 0.1985, 0.1718, 0.7582], ["O", "2i", 0.3304, 0.902, 0.8994], ["O", "2i", 0.3634, 0.3384, 0.0897], ["O", "2i", 0.3925, 0.6314, 0.3204], ["O", "2i", 0.4411, 0.9676, 0.6326], ["O", "2i", 0.4828, 0.6243, 0.6434]], "relaxed_in": "r²SCAN", "starting_structure": "a measured one from the Crystallography Open Database"}, "values": {"lines_allowed_by_symmetry": 45, "strongest_line_cm-1": 170, "strongest_line_percent_of_area": 9, "strongest_line_efficiency_1e-9_per_cm_per_sr": 83, "total_efficiency_1e-9_per_cm_per_sr": 910, "lines": [{"frequency_cm-1": 36, "symmetry": "Ag", "area_percent_of_strongest": null, "kinetic_energy_and_motion": "Bi 95%"}, {"frequency_cm-1": 58, "symmetry": "Ag", "area_percent_of_strongest": 45, "kinetic_energy_and_motion": "Bi 76%, O 21%"}, {"frequency_cm-1": 68, "symmetry": "Ag", "area_percent_of_strongest": 68, "kinetic_energy_and_motion": "Bi 94%"}, {"frequency_cm-1": 78, "symmetry": "Ag", "area_percent_of_strongest": 20, "kinetic_energy_and_motion": "Bi 87%"}, {"frequency_cm-1": 91, "symmetry": "Ag", "area_percent_of_strongest": 19, "kinetic_energy_and_motion": "Bi 91%"}, {"frequency_cm-1": 92, "symmetry": "Ag", "area_percent_of_strongest": 29, "kinetic_energy_and_motion": "Bi 93%"}, {"frequency_cm-1": 97, "symmetry": "Ag", "area_percent_of_strongest": 8, "kinetic_energy_and_motion": "Bi 80%, O 16%"}, {"frequency_cm-1": 116, "symmetry": "Ag", "area_percent_of_strongest": 78, "kinetic_energy_and_motion": "O 76%, Bi 19%; turns PO₄ groups"}, {"frequency_cm-1": 126, "symmetry": "Ag", "area_percent_of_strongest": 24, "kinetic_energy_and_motion": "O 75%"}, {"frequency_cm-1": 132, "symmetry": "Ag", "area_percent_of_strongest": 14, "kinetic_energy_and_motion": "O 70%, P 18%; shifts PO₄ groups"}, {"frequency_cm-1": 135, "symmetry": "Ag", "area_percent_of_strongest": 12, "kinetic_energy_and_motion": "O 69%, P 21%; shifts PO₄ groups"}, {"frequency_cm-1": 144, "symmetry": "Ag", "area_percent_of_strongest": 69, "kinetic_energy_and_motion": "Bi 72%, O 24%"}, {"frequency_cm-1": 151, "symmetry": "Ag", "area_percent_of_strongest": 73, "kinetic_energy_and_motion": "Bi 67%, O 26%"}, {"frequency_cm-1": 158, "symmetry": "Ag", "area_percent_of_strongest": 13, "kinetic_energy_and_motion": "O 68%, Bi 21%"}, {"frequency_cm-1": 170, "symmetry": "Ag", "area_percent_of_strongest": 100, "kinetic_energy_and_motion": "O 57%, Bi 26%, P 17%; shifts PO₄ groups"}, {"frequency_cm-1": 191, "symmetry": "Ag", "area_percent_of_strongest": 25, "kinetic_energy_and_motion": "O 89%; turns PO₄ groups"}, {"frequency_cm-1": 192, "symmetry": "Ag", "area_percent_of_strongest": 21, "kinetic_energy_and_motion": "O 63%, Bi 19%, P 18%; shifts PO₄ groups"}, {"frequency_cm-1": 207, "symmetry": "Ag", "area_percent_of_strongest": 20, "kinetic_energy_and_motion": "O 81%"}, {"frequency_cm-1": 221, "symmetry": "Ag", "area_percent_of_strongest": 12, "kinetic_energy_and_motion": "O 83%"}, {"frequency_cm-1": 246, "symmetry": "Ag", "area_percent_of_strongest": 18, "kinetic_energy_and_motion": "O 92%; turns PO₄ groups"}, {"frequency_cm-1": 270, "symmetry": "Ag", "area_percent_of_strongest": 14, "kinetic_energy_and_motion": "O 87%"}, {"frequency_cm-1": 312, "symmetry": "Ag", "area_percent_of_strongest": 49, "kinetic_energy_and_motion": "O 94%"}, {"frequency_cm-1": 332, "symmetry": "Ag", "area_percent_of_strongest": 36, "kinetic_energy_and_motion": "O 94%"}, {"frequency_cm-1": 381, "symmetry": "Ag", "area_percent_of_strongest": 4, "kinetic_energy_and_motion": "O 99%; bends PO₄ groups"}, {"frequency_cm-1": 389, "symmetry": "Ag", "area_percent_of_strongest": 8, "kinetic_energy_and_motion": "O 98%; bends PO₄ groups"}, {"frequency_cm-1": 394, "symmetry": "Ag", "area_percent_of_strongest": 51, "kinetic_energy_and_motion": "O 99%; bends PO₄ groups"}, {"frequency_cm-1": 415, "symmetry": "Ag", "area_percent_of_strongest": 10, "kinetic_energy_and_motion": "O 99%; stretches Bi–O"}, {"frequency_cm-1": 434, "symmetry": "Ag", "area_percent_of_strongest": 1, "kinetic_energy_and_motion": "O 97%; bends PO₄ groups"}, {"frequency_cm-1": 460, "symmetry": "Ag", "area_percent_of_strongest": 1, "kinetic_energy_and_motion": "O 99%; bends PO₄ groups"}, {"frequency_cm-1": 514, "symmetry": "Ag", "area_percent_of_strongest": 15, "kinetic_energy_and_motion": "O 96%; stretches Bi–O"}, {"frequency_cm-1": 527, "symmetry": "Ag", "area_percent_of_strongest": 4, "kinetic_energy_and_motion": "O 74%, P 26%; bends PO₄ groups"}, {"frequency_cm-1": 545, "symmetry": "Ag", "area_percent_of_strongest": "<1", "kinetic_energy_and_motion": "O 74%, P 25%; bends PO₄ groups"}, {"frequency_cm-1": 551, "symmetry": "Ag", "area_percent_of_strongest": 9, "kinetic_energy_and_motion": "O 79%, P 20%; bends PO₄ groups"}, {"frequency_cm-1": 561, "symmetry": "Ag", "area_percent_of_strongest": 3, "kinetic_energy_and_motion": "O 76%, P 23%; bends PO₄ groups"}, {"frequency_cm-1": 575, "symmetry": "Ag", "area_percent_of_strongest": 12, "kinetic_energy_and_motion": "O 88%; stretches Bi–O"}, {"frequency_cm-1": 586, "symmetry": "Ag", "area_percent_of_strongest": 15, "kinetic_energy_and_motion": "O 85%; bends PO₄ groups"}, {"frequency_cm-1": 603, "symmetry": "Ag", "area_percent_of_strongest": 8, "kinetic_energy_and_motion": "O 81%, P 18%; bends PO₄ groups"}, {"frequency_cm-1": 928, "symmetry": "Ag", "area_percent_of_strongest": 30, "kinetic_energy_and_motion": "O 98%; stretches P–O symmetrically"}, {"frequency_cm-1": 956, "symmetry": "Ag", "area_percent_of_strongest": 16, "kinetic_energy_and_motion": "O 91%; stretches P–O"}, {"frequency_cm-1": 964, "symmetry": "Ag", "area_percent_of_strongest": 13, "kinetic_energy_and_motion": "O 63%, P 37%; stretches P–O antisymmetrically"}, {"frequency_cm-1": 976, "symmetry": "Ag", "area_percent_of_strongest": 19, "kinetic_energy_and_motion": "O 59%, P 41%; stretches P–O antisymmetrically"}, {"frequency_cm-1": 985, "symmetry": "Ag", "area_percent_of_strongest": 11, "kinetic_energy_and_motion": "O 57%, P 43%; stretches P–O antisymmetrically"}, {"frequency_cm-1": 999, "symmetry": "Ag", "area_percent_of_strongest": 38, "kinetic_energy_and_motion": "O 56%, P 44%; stretches P–O antisymmetrically"}, {"frequency_cm-1": 1025, "symmetry": "Ag", "area_percent_of_strongest": 42, "kinetic_energy_and_motion": "O 57%, P 43%; stretches P–O antisymmetrically"}, {"frequency_cm-1": 1052, "symmetry": "Ag", "area_percent_of_strongest": 26, "kinetic_energy_and_motion": "O 58%, P 42%; stretches P–O antisymmetrically"}], "optical_modes_by_where_symmetry_allows_them": {"Raman": "45Ag", "infrared": "45Au"}, "mean_electronic_permittivity": 4.15}, "ground_state": {"method": "r²SCAN", "program": "dft", "energy_above_hull_meV_per_atom": 0, "magnetic_order": "none"}, "notes_on_the_results": {"notes": ["Its lines under 50 cm⁻¹ aren't counted among the strongest, in the shares or in the efficiencies. They lie close to the laser's own line, and their areas go nearly as the inverse square of an unsure frequency. As calculated, and in percent of the strongest line above 50 cm⁻¹, the area is 40 at 36 cm⁻¹.", "The line at 116 cm⁻¹ is 78% as strong as the strongest, so the calculation's error could make them change places.", "In the vibration at 170 cm⁻¹, with the largest move of an atom taken as 0.1 Å, the first-order changes of length include −0.06 to +0.10 Å for Bi–O (2.13 to 2.52 Å long, and changing most at 2.48) and −0.01 to +0.06 Å for Ba–O (2.68 to 3.06 Å long, and changing most at 3.06).", "For the three strongest lines above 50 cm⁻¹, the sites with at least 15% of the kinetic energy are: O1 (15%) in the Ag line at 170 cm⁻¹; O2 (20%) and O4 (19%) in the Ag line at 116 cm⁻¹; Bi2 (58%) in the Ag line at 151 cm⁻¹. An element's sites are numbered in the structure's order.", "A separate calculation of its harmonic spectrum, by frozen waves, found no imaginary mode at its own wavevectors.", "The remaining notes are on the crystal's structure and ground state.", "Without spin–orbit coupling, a wide gap in r²SCAN of an oxide of Bi is typically within about 10% of the measured edge of absorption."]}, "run_times": {"this_property": ["r²SCAN DFPT Γ-point phonons, permittivity and Born charges with their ground state (31 atoms, 24 k-points, further k-points of its own for the field's response): 1.9 min on 16 vCPUs (AMD EPYC).", "r²SCAN DFPT Raman tensors and χ⁽²⁾ with their ground state (31 atoms, 12 k-points, 3×3×3 k-mesh for the density and further k-points of its own for the field's response): 4.5 min on 16 vCPUs (AMD EPYC).", "Together these used 1.7 vCPU-hours."]}}